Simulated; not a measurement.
{"material": "amorphous NbTaO₅ on InP", "family": "amorphous insulators on silicon, germanium and other cubic channels", "design": {"channel": "InP", "host": "Ta", "guest": "Nb", "share": 0.5, "nitrogen": 0}, "what": "one periodic stack of amorphous NbTaO₅ and InP(001), with two interfaces", "formula": "In48Nb19Ta19O107P40", "method": "A stack is periodic, with two abrupt interfaces on InP(001), and has no native oxide, interlayer, hydrogen or fixed charge. Both of the channel's faces end in In. The insulator has just enough extra anions to take the electrons of the faces' cut bonds. The insulator was melted and quenched between the faces by the learned potential PET-MAD, with every mass set to 25 u, under restraints that keep the channel whole, its back bonds free of anions, the anions apart and the film unpolarised. Then r²SCAN relaxed it for up to about eight steps at one k-point, with the channel's inner planes held, and lined up the two sides by the potentials at their atoms. The insulator's edges are medians over 6 cells of the glass alone, which PET-MAD quenched and r²SCAN relaxed. They are from PBE0 with 1/ε∞ of exact exchange, in one snapshot of PET-MAD's zero-point and 300 K vibrations. The channel's edges are HSE06's at r²SCAN's lattice, with the valence edge raised as spin–orbit coupling raises r²SCAN's. The code is our DFT code, but for the channel's lattice and spin–orbit shift and the glass's ε∞, which are VASP's.", "check_against_measurements": {"summary": "This method failed its check, against internal photoemission from one group on 12 channels and photoemission from seven groups on silicon. Between channels, a change in the insulator's conduction edge over the channel's valence edge was 0.68 eV off (root mean square), where 0.5 was allowed and predicting no change gives 0.70. A change of insulator was 0.69 eV off for electrons, against 0.64, and 0.87 for holes, against 0.92. Without silica, both were about twice as far off as predicting no change. Against internal photoemission, the conduction edges of insulators other than silica lay 0.5 eV too low on silicon, on average, and 0.5 eV too high on germanium. Barriers for holes were 0.7 eV too high on average, and Al₂O₃'s and HfO₂'s on silicon 0.9 to 2.3 eV too high. Nine of the alloy channels weren't compared, SiGe among them. The channel's gap, which the barrier for electrons subtracts, is unchecked, as are the density, the permittivity and the bonds.", "properties": {}}, "caveats": ["The potential feels no long-range field, and it sets where the ions near the interface end up, and so the interface's dipole. Melting eight pairs again in r²SCAN moved their mean barriers by up to 0.7 eV, and the standard errors leave that out.", "A stack has a gap if r²SCAN gives it over 0.3 eV at its one k-point. The others are averaged in, and the mean is unsound if they are the majority.", "By our own rule, a cell is partly crystallised if its cations' strongest Bragg peak is over half a perfect crystal's. Glassy ones have 0.15 to 0.4 of it, and some lie between.", "The hybrid's gaps of these glasses can miss those of real films by about 2 eV either way. Silica's is 9.9 eV against a measured 8.9 (Afanas'ev and Stesmans, 2000)."], "this_stack": {"electron_barrier_ev": 1.272, "hole_barrier_ev": 2.487, "r2scan_gap_at_one_k_point_ev": 1.792}, "mean_of_all_stacks": {"electron_barrier_ev": 1.304, "hole_barrier_ev": 2.455, "percent_with_a_gap": 100.0}, "partly_crystallised": false, "strongest_bragg_peak_of_the_cations": 0.185, "mean_atom_of_the_channel_faces": {"bonds_to_insulator_anions": 2.562, "bonds_to_insulator_cations": 0.0, "bonds_along_the_face": 0.0, "share_with_under_four_bonds": 0.0}, "largest_force_left_ev_angstrom": 0.131, "quench_ps": 13.8, "structure_from_learned_potential": {"lattice_angstrom": [[11.81, 0.0, 0.0], [0.0, 11.81, 0.0], [0.0, 0.0, 33.725]], "sites_fractional": [["In", 0.0142, 0.0295, 0.4318], ["In", 0.2616, 0.2466, 0.4308], ["In", 0.0214, 0.5072, 0.4343], ["In", 0.2348, 0.7206, 0.4358], ["In", 0.5351, 0.0217, 0.4416], ["In", 0.7756, 0.2917, 0.4389], ["In", 0.481, 0.4802, 0.435], ["In", 0.785, 0.777, 0.4522], ["P", 0.1363, 0.3761, 0.3897], ["P", 0.3916, 0.1154, 0.3947], ["P", 0.1306, 0.8781, 0.3969], ["P", 0.3767, 0.6217, 0.3906], ["P", 0.6272, 0.3788, 0.3926], ["P", 0.8782, 0.1464, 0.3896], ["P", 0.6375, 0.8698, 0.4008], ["P", 0.8746, 0.632, 0.3995], ["In", 0.0075, 0.2582, 0.3474], ["In", 0.2535, 0.9977, 0.3509], ["In", 0.9998, 0.7531, 0.3525], ["In", 0.254, 0.5035, 0.3473], ["In", 0.5048, 0.2511, 0.3497], ["In", 0.7528, 0.003, 0.3527], ["In", 0.506, 0.7544, 0.3526], ["In", 0.7535, 0.5088, 0.3514], ["P", 0.125, 0.125, 0.3064], ["P", 0.375, 0.375, 0.3064], ["P", 0.125, 0.625, 0.3064], ["P", 0.375, 0.875, 0.3064], ["P", 0.625, 0.125, 0.3064], ["P", 0.875, 0.375, 0.3064], ["P", 0.625, 0.625, 0.3064], ["P", 0.875, 0.875, 0.3064], ["In", 0.0, 0.0, 0.2626], ["In", 0.25, 0.25, 0.2626], ["In", 0.0, 0.5, 0.2626], ["In", 0.25, 0.75, 0.2626], ["In", 0.5, 0.0, 0.2626], ["In", 0.75, 0.25, 0.2626], ["In", 0.5, 0.5, 0.2626], ["In", 0.75, 0.75, 0.2626], ["P", 0.125, 0.375, 0.2189], ["P", 0.375, 0.125, 0.2189], ["P", 0.125, 0.875, 0.2189], ["P", 0.375, 0.625, 0.2189], ["P", 0.625, 0.375, 0.2189], ["P", 0.875, 0.125, 0.2189], ["P", 0.625, 0.875, 0.2189], ["P", 0.875, 0.625, 0.2189], ["In", 0.0, 0.25, 0.1751], ["In", 0.25, 0.0, 0.1751], ["In", 0.0, 0.75, 0.1751], ["In", 0.25, 0.5, 0.1751], ["In", 0.5, 0.25, 0.1751], ["In", 0.75, 0.0, 0.1751], ["In", 0.5, 0.75, 0.1751], ["In", 0.75, 0.5, 0.1751], ["P", 0.125, 0.125, 0.1313], ["P", 0.375, 0.375, 0.1313], ["P", 0.125, 0.625, 0.1313], ["P", 0.375, 0.875, 0.1313], ["P", 0.625, 0.125, 0.1313], ["P", 0.875, 0.375, 0.1313], ["P", 0.625, 0.625, 0.1313], ["P", 0.875, 0.875, 0.1313], ["In", 0.001, 0.9949, 0.0866], ["In", 0.2519, 0.2481, 0.0894], ["In", 0.9959, 0.5002, 0.087], ["In", 0.2527, 0.7472, 0.0886], ["In", 0.5049, 0.9979, 0.0875], ["In", 0.7533, 0.2479, 0.0843], ["In", 0.5043, 0.4977, 0.0871], ["In", 0.7518, 0.7493, 0.0847], ["P", 0.1213, 0.3671, 0.0476], ["P", 0.3773, 0.1245, 0.0459], ["P", 0.1197, 0.8555, 0.0445], ["P", 0.3831, 0.6307, 0.0446], ["P", 0.6264, 0.3801, 0.0403], ["P", 0.8802, 0.1175, 0.0424], ["P", 0.6319, 0.8826, 0.0401], ["P", 0.868, 0.6149, 0.0385], ["In", 0.018, 0.2352, 0.9978], ["In", 0.2464, 0.9935, 0.0087], ["In", 0.0043, 0.7257, 0.9955], ["In", 0.2512, 0.4974, 0.0112], ["In", 0.5018, 0.2471, 0.9998], ["In", 0.7541, 0.0033, 0.9915], ["In", 0.4965, 0.7639, 0.9994], ["In", 0.7314, 0.5143, 0.9878], ["O", 0.8905, 0.3122, 0.8132], ["Nb", 0.3982, 0.2883, 0.6035], ["Ta", 0.894, 0.1828, 0.8481], ["Ta", 0.3174, 0.4038, 0.5143], ["O", 0.4677, 0.0727, 0.7232], ["O", 0.7467, 0.9248, 0.517], ["O", 0.7763, 0.5875, 0.9285], ["Ta", 0.2938, 0.5027, 0.6869], ["Ta", 0.0109, 0.9915, 0.9439], ["O", 0.8321, 0.2694, 0.8905], ["O", 0.4814, 0.4233, 0.6069], ["O", 0.9488, 0.7585, 0.5613], ["O", 0.3873, 0.5378, 0.489], ["O", 0.8368, 0.6069, 0.6156], ["Nb", 0.6128, 0.6801, 0.9163], ["Ta", 0.6949, 0.5425, 0.8218], ["Nb", 0.3297, 0.0373, 0.7485], ["O", 0.8858, 0.1801, 0.7068], ["O", 0.1386, 0.2982, 0.9553], ["Nb", 0.401, 0.7882, 0.7125], ["O", 0.7028, 0.9822, 0.9319], ["O", 0.5241, 0.0146, 0.5036], ["Ta", 0.9185, 0.2438, 0.7621], ["O", 0.5667, 0.5452, 0.5431], ["O", 0.0126, 0.4226, 0.6022], ["O", 0.3787, 0.1111, 0.8439], ["O", 0.934, 0.1293, 0.4808], ["O", 0.3548, 0.3836, 0.9781], ["Ta", 0.692, 0.9466, 0.8788], ["Ta", 0.4501, 0.1517, 0.8973], ["O", 0.1716, 0.9101, 0.9329], ["O", 0.6864, 0.0318, 0.7123], ["O", 0.4143, 0.3085, 0.7694], ["Nb", 0.2338, 0.285, 0.7613], ["O", 0.7187, 0.7885, 0.8988], ["O", 0.6939, 0.18, 0.6468], ["Nb", 0.2737, 0.3257, 0.9333], ["O", 0.7758, 0.3226, 0.5872], ["O", 0.8174, 0.841, 0.7466], ["O", 0.4939, 0.7756, 0.9301], ["O", 0.7061, 0.8007, 0.5852], ["O", 0.5546, 0.9712, 0.6523], ["O", 0.2168, 0.2868, 0.8188], ["O", 0.7964, 0.3429, 0.7414], ["Nb", 0.5951, 0.9284, 0.5417], ["O", 0.9012, 0.1122, 0.7914], ["O", 0.3449, 0.8245, 0.8683], ["Ta", 0.3194, 0.85, 0.9261], ["O", 0.3684, 0.773, 0.4728], ["O", 0.6915, 0.1184, 0.4539], ["O", 0.07, 0.2794, 0.7545], ["O", 0.7598, 0.1567, 0.5328], ["O", 0.9051, 0.1101, 0.9441], ["Nb", 0.1432, 0.3562, 0.6331], ["O", 0.5625, 0.0491, 0.8688], ["Nb", 0.4341, 0.9392, 0.8467], ["O", 0.6227, 0.6535, 0.9743], ["O", 0.5468, 0.2232, 0.5785], ["O", 0.9823, 0.9311, 0.8909], ["O", 0.6315, 0.4011, 0.8479], ["O", 0.7012, 0.8115, 0.6683], ["Nb", 0.5677, 0.3867, 0.8967], ["O", 0.4955, 0.8803, 0.5834], ["O", 0.9308, 0.8944, 0.9759], ["O", 0.1346, 0.1543, 0.4603], ["Nb", 0.0758, 0.8514, 0.8551], ["O", 0.7832, 0.6501, 0.7907], ["O", 0.6074, 0.2668, 0.7097], ["O", 0.3288, 0.6519, 0.7173], ["O", 0.3805, 0.3453, 0.4607], ["O", 0.2789, 0.6962, 0.9328], ["O", 0.1472, 0.4979, 0.667], ["Ta", 0.6867, 0.5303, 0.5089], ["O", 0.4595, 0.4655, 0.7062], ["O", 0.2368, 0.4703, 0.9116], ["O", 0.8213, 0.3948, 0.6583], ["O", 0.1773, 0.9728, 0.8478], ["O", 0.308, 0.4901, 0.5617], ["O", 0.872, 0.3252, 0.9741], ["Nb", 0.774, 0.2769, 0.6903], ["O", 0.1714, 0.3627, 0.4964], ["O", 0.1091, 0.0773, 0.9793], ["O", 0.3964, 0.9941, 0.9074], ["O", 0.2459, 0.4255, 0.7358], ["Nb", 0.8594, 0.7891, 0.8015], ["O", 0.4494, 0.1848, 0.6449], ["O", 0.5907, 0.6, 0.4676], ["O", 0.4054, 0.191, 0.9507], ["O", 0.2902, 0.9071, 0.7186], ["O", 0.3968, 0.9477, 0.7903], ["O", 0.3425, 0.5924, 0.6387], ["O", 0.2763, 0.1789, 0.7225], ["Nb", 0.0386, 0.262, 0.4946], ["O", 0.13, 0.5849, 0.9767], ["Ta", 0.5291, 0.3781, 0.7429], ["Ta", 0.6899, 0.8781, 0.7174], ["Nb", 0.8604, 0.4506, 0.604], ["Nb", 0.208, 0.1431, 0.8446], ["O", 0.4437, 0.7925, 0.6626], ["Nb", 0.4275, 0.5728, 0.5939], ["Ta", 0.5567, 0.1076, 0.6768], ["O", 0.8132, 0.5194, 0.5503], ["O", 0.8722, 0.9328, 0.4562], ["O", 0.9195, 0.7261, 0.8538], ["O", 0.668, 0.0226, 0.5829], ["O", 0.2244, 0.1008, 0.7863], ["O", 0.0243, 0.5148, 0.8937], ["O", 0.6759, 0.1686, 0.9803], ["O", 0.6778, 0.3863, 0.9437], ["O", 0.769, 0.8824, 0.8269], ["O", 0.9379, 0.3638, 0.4643], ["Ta", 0.8991, 0.6099, 0.8929], ["O", 0.4202, 0.3238, 0.8881], ["O", 0.0788, 0.2603, 0.6629], ["Ta", 0.8195, 0.6933, 0.566], ["O", 0.3825, 0.288, 0.5428], ["O", 0.6107, 0.479, 0.775], ["O", 0.0162, 0.8446, 0.8025], ["O", 0.549, 0.8144, 0.7359], ["O", 0.1407, 0.7173, 0.8732], ["O", 0.5292, 0.5319, 0.9128], ["O", 0.5519, 0.662, 0.6161], ["O", 0.5985, 0.2218, 0.9075], ["Ta", 0.7943, 0.0563, 0.4908], ["Ta", 0.6908, 0.182, 0.5848], ["O", 0.0461, 0.1589, 0.86], ["O", 0.7024, 0.3916, 0.4848], ["O", 0.2596, 0.1886, 0.8965], ["O", 0.997, 0.6935, 0.9332], ["O", 0.3934, 0.6896, 0.554], ["O", 0.5658, 0.8593, 0.8478], ["O", 0.5777, 0.7878, 0.5133], ["O", 0.0125, 0.247, 0.5442], ["O", 0.1264, 0.6141, 0.4618], ["Nb", 0.7707, 0.2485, 0.943], ["Ta", 0.1475, 0.6056, 0.92], ["O", 0.2381, 0.2653, 0.5978], ["Ta", 0.5848, 0.8148, 0.6242], ["O", 0.8244, 0.519, 0.8527], ["O", 0.3131, 0.3708, 0.6535], ["O", 0.3638, 0.8818, 0.9807], ["Nb", 0.4587, 0.684, 0.5041], ["O", 0.7782, 0.6766, 0.5051], ["O", 0.617, 0.6347, 0.8543], ["O", 0.7957, 0.0632, 0.8619]]}, "structure_after_r2scan": {"lattice_angstrom": [[11.81, 0.0, 0.0], [0.0, 11.81, 0.0], [0.0, 0.0, 33.725]], "sites_fractional": [["In", 0.0129, 0.0243, 0.4335], ["In", 0.2543, 0.2393, 0.429], ["In", 0.0149, 0.4994, 0.4358], ["In", 0.2227, 0.7147, 0.438], ["In", 0.529, 0.02, 0.4416], ["In", 0.766, 0.2865, 0.4392], ["In", 0.4724, 0.4767, 0.4358], ["In", 0.7783, 0.7708, 0.4501], ["P", 0.1319, 0.3748, 0.39], ["P", 0.3887, 0.1124, 0.3937], ["P", 0.1278, 0.8741, 0.3976], ["P", 0.3701, 0.6217, 0.3927], ["P", 0.6216, 0.3778, 0.3933], ["P", 0.8759, 0.1426, 0.3917], ["P", 0.6319, 0.8683, 0.401], ["P", 0.8718, 0.627, 0.3997], ["In", 0.0032, 0.254, 0.3479], ["In", 0.2502, 0.9943, 0.3506], ["In", 0.9978, 0.75, 0.3525], ["In", 0.2522, 0.5019, 0.3477], ["In", 0.5025, 0.2494, 0.3494], ["In", 0.7512, 0.0012, 0.3531], ["In", 0.5022, 0.7511, 0.3528], ["In", 0.7505, 0.5052, 0.3513], ["P", 0.125, 0.125, 0.3064], ["P", 0.375, 0.375, 0.3064], ["P", 0.125, 0.625, 0.3064], ["P", 0.375, 0.875, 0.3064], ["P", 0.625, 0.125, 0.3064], ["P", 0.875, 0.375, 0.3064], ["P", 0.625, 0.625, 0.3064], ["P", 0.875, 0.875, 0.3064], ["In", 0.0, 0.0, 0.2626], ["In", 0.25, 0.25, 0.2626], ["In", 0.0, 0.5, 0.2626], ["In", 0.25, 0.75, 0.2626], ["In", 0.5, 0.0, 0.2626], ["In", 0.75, 0.25, 0.2626], ["In", 0.5, 0.5, 0.2626], ["In", 0.75, 0.75, 0.2626], ["P", 0.125, 0.375, 0.2189], ["P", 0.375, 0.125, 0.2189], ["P", 0.125, 0.875, 0.2189], ["P", 0.375, 0.625, 0.2189], ["P", 0.625, 0.375, 0.2189], ["P", 0.875, 0.125, 0.2189], ["P", 0.625, 0.875, 0.2189], ["P", 0.875, 0.625, 0.2189], ["In", 0.0, 0.25, 0.1751], ["In", 0.25, 0.0, 0.1751], ["In", 0.0, 0.75, 0.1751], ["In", 0.25, 0.5, 0.1751], ["In", 0.5, 0.25, 0.1751], ["In", 0.75, 0.0, 0.1751], ["In", 0.5, 0.75, 0.1751], ["In", 0.75, 0.5, 0.1751], ["P", 0.125, 0.125, 0.1313], ["P", 0.375, 0.375, 0.1313], ["P", 0.125, 0.625, 0.1313], ["P", 0.375, 0.875, 0.1313], ["P", 0.625, 0.125, 0.1313], ["P", 0.875, 0.375, 0.1313], ["P", 0.625, 0.625, 0.1313], ["P", 0.875, 0.875, 0.1313], ["In", 0.9973, 0.9988, 0.0867], ["In", 0.2483, 0.2518, 0.0894], ["In", 0.9919, 0.5045, 0.0872], ["In", 0.2495, 0.7504, 0.0885], ["In", 0.5019, 0.0003, 0.0875], ["In", 0.7485, 0.2523, 0.0845], ["In", 0.5011, 0.5006, 0.0871], ["In", 0.7482, 0.7522, 0.0847], ["P", 0.1166, 0.3716, 0.0478], ["P", 0.3738, 0.1279, 0.046], ["P", 0.1161, 0.8601, 0.0446], ["P", 0.3797, 0.6343, 0.0445], ["P", 0.6229, 0.385, 0.04], ["P", 0.8744, 0.1217, 0.0429], ["P", 0.6273, 0.8852, 0.0399], ["P", 0.864, 0.619, 0.0383], ["In", 0.0091, 0.2418, 0.9988], ["In", 0.2407, 1.0, 0.0088], ["In", 0.9984, 0.7342, 0.996], ["In", 0.2442, 0.5041, 0.0111], ["In", 0.4959, 0.2518, 0.0002], ["In", 0.7489, 0.0079, 0.9921], ["In", 0.4899, 0.7684, 0.9988], ["In", 0.7273, 0.5201, 0.9875], ["O", 0.8664, 0.3153, 0.8112], ["Nb", 0.3885, 0.2916, 0.5965], ["Ta", 0.8826, 0.1925, 0.8478], ["Ta", 0.312, 0.3836, 0.5133], ["O", 0.4541, 0.0847, 0.7198], ["O", 0.7321, 0.9203, 0.5165], ["O", 0.7681, 0.5932, 0.9275], ["Ta", 0.2875, 0.501, 0.6862], ["Ta", 0.0033, 0.9994, 0.9448], ["O", 0.8239, 0.2757, 0.8915], ["O", 0.4899, 0.4118, 0.6139], ["O", 0.9373, 0.7623, 0.5595], ["O", 0.3769, 0.5248, 0.4928], ["O", 0.8294, 0.6072, 0.6139], ["Nb", 0.6069, 0.6871, 0.9162], ["Ta", 0.6881, 0.5456, 0.8218], ["Nb", 0.3222, 0.0441, 0.7473], ["O", 0.8823, 0.183, 0.7053], ["O", 0.1302, 0.306, 0.9567], ["Nb", 0.3878, 0.7911, 0.7082], ["O", 0.6966, 0.9903, 0.9321], ["O", 0.5106, 0.007, 0.5032], ["Ta", 0.9065, 0.2436, 0.7607], ["O", 0.5672, 0.5359, 0.5477], ["O", 0.0073, 0.4254, 0.6028], ["O", 0.3689, 0.1191, 0.8458], ["O", 0.9369, 0.1129, 0.4849], ["O", 0.348, 0.3898, 0.9784], ["Ta", 0.6833, 0.9547, 0.8789], ["Ta", 0.4409, 0.1591, 0.8988], ["O", 0.1644, 0.9197, 0.934], ["O", 0.679, 0.0514, 0.7102], ["O", 0.4079, 0.3035, 0.768], ["Nb", 0.2232, 0.2887, 0.7616], ["O", 0.7136, 0.7959, 0.8994], ["O", 0.6832, 0.1812, 0.6432], ["Nb", 0.2644, 0.3331, 0.9341], ["O", 0.7761, 0.3201, 0.5862], ["O", 0.7893, 0.8544, 0.7463], ["O", 0.4875, 0.7823, 0.9303], ["O", 0.6949, 0.8006, 0.584], ["O", 0.5501, 0.9649, 0.6568], ["O", 0.2088, 0.2956, 0.8195], ["O", 0.7735, 0.333, 0.74], ["Nb", 0.5814, 0.9235, 0.5418], ["O", 0.8983, 0.1152, 0.7913], ["O", 0.3335, 0.8391, 0.8675], ["Ta", 0.3108, 0.8586, 0.9259], ["O", 0.3472, 0.7619, 0.4793], ["O", 0.686, 0.1137, 0.4548], ["O", 0.0576, 0.2859, 0.7566], ["O", 0.7594, 0.1498, 0.532], ["O", 0.8983, 0.1194, 0.9459], ["Nb", 0.1376, 0.3544, 0.6335], ["O", 0.5546, 0.0588, 0.8687], ["Nb", 0.4271, 0.9503, 0.8464], ["O", 0.6181, 0.6601, 0.974], ["O", 0.5464, 0.2406, 0.5716], ["O", 0.9719, 0.9385, 0.8918], ["O", 0.6258, 0.4076, 0.8508], ["O", 0.7022, 0.8174, 0.666], ["Nb", 0.5575, 0.3958, 0.8985], ["O", 0.4858, 0.8754, 0.5851], ["O", 0.9231, 0.9029, 0.9769], ["O", 0.1308, 0.1513, 0.4604], ["Nb", 0.0594, 0.8607, 0.8538], ["O", 0.7727, 0.6574, 0.7907], ["O", 0.5929, 0.2673, 0.7048], ["O", 0.3179, 0.6548, 0.7151], ["O", 0.375, 0.3355, 0.4611], ["O", 0.272, 0.7035, 0.9309], ["O", 0.14, 0.4974, 0.6675], ["Ta", 0.6788, 0.5256, 0.5097], ["O", 0.4504, 0.4665, 0.7093], ["O", 0.2258, 0.478, 0.913], ["O", 0.8134, 0.3925, 0.6579], ["O", 0.1609, 0.9834, 0.8471], ["O", 0.3299, 0.4466, 0.5671], ["O", 0.861, 0.3346, 0.9753], ["Nb", 0.7639, 0.2712, 0.6878], ["O", 0.1625, 0.3585, 0.4985], ["O", 0.1012, 0.0833, 0.9809], ["O", 0.3922, 0.0007, 0.9093], ["O", 0.2381, 0.4273, 0.7368], ["Nb", 0.8437, 0.7998, 0.7986], ["O", 0.4418, 0.1796, 0.6375], ["O", 0.5746, 0.5937, 0.4707], ["O", 0.3941, 0.1955, 0.9522], ["O", 0.2818, 0.9114, 0.7189], ["O", 0.3968, 0.9647, 0.7899], ["O", 0.3461, 0.5836, 0.6392], ["O", 0.2576, 0.1811, 0.722], ["Nb", 0.0287, 0.2545, 0.4954], ["O", 0.1239, 0.5949, 0.9768], ["Ta", 0.5245, 0.3746, 0.7429], ["Ta", 0.6724, 0.8954, 0.7125], ["Nb", 0.8552, 0.4504, 0.6036], ["Nb", 0.1979, 0.1518, 0.845], ["O", 0.4267, 0.7916, 0.6576], ["Nb", 0.4453, 0.5595, 0.5983], ["Ta", 0.544, 0.1149, 0.6732], ["O", 0.8091, 0.5182, 0.5495], ["O", 0.8679, 0.9241, 0.4568], ["O", 0.9085, 0.738, 0.8527], ["O", 0.6462, 0.0267, 0.5818], ["O", 0.2229, 0.1102, 0.7874], ["O", 0.0179, 0.5299, 0.891], ["O", 0.6698, 0.1735, 0.9814], ["O", 0.667, 0.3924, 0.9449], ["O", 0.7572, 0.8893, 0.8273], ["O", 0.9293, 0.3547, 0.4647], ["Ta", 0.8901, 0.6221, 0.8916], ["O", 0.4101, 0.3304, 0.8896], ["O", 0.072, 0.2609, 0.6639], ["Ta", 0.8102, 0.6937, 0.5644], ["O", 0.3644, 0.2537, 0.539], ["O", 0.6033, 0.4752, 0.7768], ["O", 0.9994, 0.854, 0.8007], ["O", 0.5336, 0.8264, 0.7312], ["O", 0.129, 0.7326, 0.8733], ["O", 0.5183, 0.5405, 0.9137], ["O", 0.5602, 0.6548, 0.6211], ["O", 0.5876, 0.229, 0.9096], ["Ta", 0.7903, 0.0466, 0.4901], ["Ta", 0.6833, 0.1849, 0.5813], ["O", 0.0356, 0.1722, 0.8597], ["O", 0.6945, 0.3872, 0.486], ["O", 0.2472, 0.1951, 0.8976], ["O", 0.9874, 0.7007, 0.9337], ["O", 0.3838, 0.665, 0.559], ["O", 0.5562, 0.8656, 0.8505], ["O", 0.5602, 0.7783, 0.5165], ["O", 0.0016, 0.248, 0.5452], ["O", 0.1155, 0.6082, 0.4647], ["Nb", 0.7626, 0.2548, 0.9441], ["Ta", 0.1383, 0.6151, 0.9201], ["O", 0.2294, 0.259, 0.5989], ["Ta", 0.579, 0.8131, 0.6251], ["O", 0.8193, 0.5253, 0.852], ["O", 0.3052, 0.3683, 0.6543], ["O", 0.355, 0.8847, 0.9809], ["Nb", 0.4426, 0.6734, 0.5078], ["O", 0.7673, 0.6734, 0.5044], ["O", 0.6114, 0.6387, 0.8545], ["O", 0.7858, 0.0719, 0.8614]]}, "definitions": "The barrier for holes is the channel's valence edge less the insulator's, and that for electrons is the insulator's conduction edge less the channel's. By our own rule, the glass's valence edge passes over one filled level for every 20 anions, which in oxides usually puts it 0.2 to 0.7 eV under the highest, and with nitrogen can put it further. Its conduction edge passes over up to as many empty levels that are spread over fewer than ten atoms.", "run_times": ["r²SCAN and HSE06 on the channel's crystal in our DFT code (8 atoms): 28 s on 16 vCPUs (AMD EPYC).", "melt, quench and vibrations of the glass with PET-MAD, 6 runs (98 atoms): 1,525 to 1,622 s each on 4 vCPUs (AMD EPYC).", "r²SCAN relaxation of the glass in our DFT code, 6 runs (98 atoms): 204 to 607 s each on 16 vCPUs (AMD EPYC, Intel Xeon).", "levels of the glass in our DFT code, once with HSE06 and twice with dielectric-dependent PBE0, 6 runs (98 atoms): 235 to 574 s each on 16 vCPUs (AMD EPYC, Intel Xeon).", "melt and quench of the insulator on the channel with PET-MAD, 10 runs (233 atoms): 702 to 1,533 s each on 16 vCPUs (AMD EPYC, Intel Xeon).", "r²SCAN relaxation of the stack in our DFT code, 10 runs (233 atoms): 238 to 518 s each on 16 vCPUs (AMD EPYC, Intel Xeon)."]}